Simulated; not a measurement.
{"formula": "Zr2Pd3Zn2", "space_group": "C2/m", "property": "relaxed structure and formation energy", "method": {"name": "r²SCAN", "program": "dft", "known_error": "On alloys and other crystals with few anions or none in our tests, it missed measured formation enthalpies by 0.05 eV per atom and volumes by 1.5% on average. Its competing phases and elements may have used any of our builds. Put on one zero, their energies agreed within 0.13 meV per atom in nine of ten, but about one magnetic run in fifty ended in another state."}, "notes": ["A learned potential took the relaxation's first steps, and DFT finished it. No distortion of lower symmetry was looked for, except any that an order of spins or orbitals brings, so the crystal may be unstable against one.", "The hull is built from a list of measured and predicted phases of these elements, in the same method. Most of those were relaxed by a learned potential and then loosely by DFT, which in a few left the potential's cell as it was.", "In our tests the cohesive energies of 22 transition metals missed by 0.4 eV per atom on average, and a compound carries its elements' errors in proportion.", "The states at the Fermi level are averaged over about 0.1 eV.", "A label such as Pd1 counts that element's sites, in the structure's order.", "The formation energy is relative to ω-Zr (lower in r²SCAN than its usual form), fcc Pd (ferromagnetic in r²SCAN, unlike the real metal; the moments lower that metal by about 10 meV per Pd atom) and hcp Zn.", "Our list of phases has no other structure of this formula, so none was compared."], "values": {"formation_energy_eV_per_atom": -0.583, "energy_above_hull_meV_per_atom": 74, "cohesive_energy_eV_per_atom": 4.39, "band_gap_eV": 0.0, "states_at_fermi_level_per_eV_per_atom": 0.57, "unenhanced_sommerfeld_coefficient_mJ_per_K2_per_mol_of_atoms": 1.33, "density_g_per_cm3": 8.82, "volume_Å3_per_atom": 17.01, "magnetic_order": "none", "dimensions_of_bonding": 3, "is_polar": false, "nearest_neighbours_Å": {"Zn–Zn": 2.48, "Pd–Zn": 2.54, "Zr–Pd": 2.72}, "neighbours": {"Zr": "7 Pd (6 at 2.72 to 2.90 and 1 at 3.27 Å) and 5 Zn (1 at 2.99, 2 at 3.09 and 2 at 3.19 Å)", "Pd1": "2 Zn at 2.61 Å, 4 Pd at 2.86 Å and 6 Zr (4 at 2.90 and 2 at 3.27 Å)", "Pd2": "3 Zn (1 at 2.54 and 2 at 2.61 Å), 4 Zr (1 at 2.72, 1 at 2.75 and 2 at 2.76 Å) and 2 Pd at 2.86 Å", "Zn": "1 Zn at 2.48 Å, 4 Pd (1 at 2.54 and 3 at 2.61 Å) and 5 Zr (1 at 2.99, 2 at 3.09 and 2 at 3.19 Å)"}, "shortest_distances_of_other_pairs_Å": {"Zr–Zr": 3.68}, "lowest_mixture_of_other_formulas": [{"formula": "ZrPd2Zn", "space_group": "Pmmn", "share_of_atoms": 0.571, "formation_energy_eV_per_atom": -0.7, "structure_is_from": "OQMD"}, {"formula": "ZrPdZn", "space_group": "P-62m", "share_of_atoms": 0.429, "formation_energy_eV_per_atom": -0.6, "structure_is_from": "our own calculations"}], "energy_above_that_mixture_meV_per_atom": 74}, "structure": {"cell": {"a": 8.992, "b": 4.268, "c": 6.413, "beta": 104.63}, "sites": [["Zr", "4i", 0.372, 0, 0.2078], ["Pd", "2a", 0, 0, 0], ["Pd", "4i", 0.3189, 0, 0.7704], ["Zn", "4i", 0.111, 0, 0.4181]], "relaxed_in": "r²SCAN", "before_relaxation": {"source": "a calculated one from the Alexandria database", "space_group": "C2/m", "cell": {"a": 9.068, "b": 4.303, "c": 6.458, "beta": 104.52}, "sites": [["Zr", "4i", 0.3721, 0, 0.2101], ["Pd", "2a", 0, 0, 0], ["Pd", "4i", 0.3192, 0, 0.7728], ["Zn", "4i", 0.1115, 0, 0.4188]]}}, "notes_on_the_results": {"notes": ["No lower state came from starting with parallel or opposed spins."]}, "run_times": {"relaxation_and_ground_state": ["The learned potential PET-MAD, first guess at the structure, which DFT may not use (7 atoms): 10 s on 4 vCPUs (Intel Xeon).", "r²SCAN single point, 7 runs (7 atoms): from 11 s (72 k-points, spin-polarised) to 35 s (288 k-points, spin-polarised, light settings) on 4 vCPUs (Intel Xeon), summing to 2.7 min.", "r²SCAN single point, 5 runs: from 7 s to 32 s (both of those: 14 atoms, 144 k-points, spin-polarised, light settings) on 16 vCPUs, summing to 1.7 min.", "r²SCAN relaxation (7 atoms, 384 k-points, 6 steps): 9 s on 16 vCPUs (AMD EPYC).", "r²SCAN single point with band energies (7 atoms, 400 k-points, bands at 482 k-points): 20 s on 16 vCPUs (Intel Xeon).", "Together these used 46 vCPU-minutes."]}}